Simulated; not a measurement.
{"series": "Wet etching by HF, with 3 further water molecules: Si(GeH₃)–GeH₃, with H or OH on the centre", "what_changes": "the number of OH groups on the centre", "about": "These values are gathered from the members' own records, and the series may have further members that aren't given here. A pair of members is compared in the methods that have both. The methods disagree on it if two put it in opposite orders, each by more than any stated margin, and it's otherwise too close to tell if one is within that margin. Signs are counted likewise. A percentage is null where the mean size is within the margin. Agreement between methods doesn't show that they're right.", "quantities": [{"quantity": "the free-energy barrier at 25 °C, in kJ/mol, as the largest rise from the separate reactants, their complex or an intermediate", "methods_and_checks": ["Each cluster is a free molecule, whose name gives the bond that breaks after a dash, or as atoms 1 and 2 of its SMILES, and one step's rate isn't a film's etch rate. The functionals' values are def2-TZVPD single points by PySCF 2.15.1, in SMD water unless another continuum is named, on B3LYP-D4's structures, which a learned potential proposed, and with B3LYP-D4's vibrations. Any CCSD(T) is Psi4 1.11's DLPNO, with MP2's correction to the basis limit and ωB97M-V's solvation. The separate reactants are the cluster alone, and the etchant with its waters, each at 1 mol/L but for water, which is pure. Every method's barrier is along the path whose top is the lowest found by ωB97M-V, though it may start from a minimum beside that path, and every method's highest free energy is on that same path, which needn't be the lowest by the other methods. These calculations missed their check against measurements. ωB97M-V's barriers are 13 kJ/mol (17%) off on average for molecules in water, and order 49 of 53 clearly different pairs rightly, but its differences are about as far off as the measured ones are large. Against films' etch rates it's 27 kJ/mol (30%) off for Si, Ge and their compounds, and 44 (54%) too low for metals' oxides. It orders only 24 of 35 clear pairs of films rightly, and wrongly makes nitride faster than silica in dilute HF, and Ge slower than Si in H₂O₂."], "members": [{"member": "SiH₂(GeH₃)–GeH₃", "note": "Associative.", "ωB97M-V": 91.3, "PBE0-D3(BJ)": 94.5, "r²SCAN-D4": 90.7, "LC-ωPBE-D3(BJ)": 104.0, "CCSD(T)": 104.1, "ωB97M-V in C-PCM": 108.5}, {"member": "SiH(GeH₃)(OH)–GeH₃", "note": "Associative. Its record lists a doubt.", "ωB97M-V": 64.8, "PBE0-D3(BJ)": 70.9, "r²SCAN-D4": 66.6, "LC-ωPBE-D3(BJ)": 85.9, "ωB97M-V in C-PCM": 79.8}, {"member": "Si(GeH₃)(OH)₂–GeH₃", "note": "Associative. Its record lists a doubt.", "ωB97M-V": 53.7, "PBE0-D3(BJ)": 55.0, "r²SCAN-D4": 46.5, "LC-ωPBE-D3(BJ)": 71.9, "CCSD(T)": 69.4, "ωB97M-V in C-PCM": 61.8}], "agreement": {"margin": 4.0, "all methods": {"on_each_member's_sign": {"agree": 3, "disagree": 0}, "on_each_pair's_order": {"agree": 3, "disagree": 0}}, "PBE0-D3(BJ) against ωB97M-V": {"on_each_member's_sign": {"agree": 3, "disagree": 0}, "on_each_pair's_order": {"agree": 3, "disagree": 0}, "mean_difference": 3.53, "mean_absolute_difference_as_percent_of_the_mean_size": 5.1, "mean_absolute_difference_in_changes_between_members_as_percent_of_their_mean_size": 12.8}, "r²SCAN-D4 against ωB97M-V": {"on_each_member's_sign": {"agree": 3, "disagree": 0}, "on_each_pair's_order": {"agree": 3, "disagree": 0}, "mean_difference": -2.0, "mean_absolute_difference_as_percent_of_the_mean_size": 4.6, "mean_absolute_difference_in_changes_between_members_as_percent_of_their_mean_size": 23.9}, "LC-ωPBE-D3(BJ) against ωB97M-V": {"on_each_member's_sign": {"agree": 3, "disagree": 0}, "on_each_pair's_order": {"agree": 3, "disagree": 0}, "mean_difference": 17.3, "mean_absolute_difference_as_percent_of_the_mean_size": 24.8, "mean_absolute_difference_in_changes_between_members_as_percent_of_their_mean_size": 22.3}, "ωB97M-V in C-PCM against ωB97M-V": {"on_each_member's_sign": {"agree": 3, "disagree": 0}, "on_each_pair's_order": {"agree": 3, "disagree": 0}, "mean_difference": 13.4, "mean_absolute_difference_as_percent_of_the_mean_size": 19.2, "mean_absolute_difference_in_changes_between_members_as_percent_of_their_mean_size": 24.2}, "CCSD(T) against ωB97M-V": {"on_each_member's_sign": {"agree": 2, "disagree": 0}, "on_each_pair's_order": {"agree": 1, "disagree": 0}, "mean_difference": 14.2, "mean_absolute_difference_as_percent_of_the_mean_size": 19.7, "mean_absolute_difference_in_changes_between_members_as_percent_of_their_mean_size": 7.7}}}, {"quantity": "the path's highest free energy above the separate reactants at 25 °C, in kJ/mol", "methods_and_checks": ["Each cluster is a free molecule, whose name gives the bond that breaks after a dash, or as atoms 1 and 2 of its SMILES, and one step's rate isn't a film's etch rate. The functionals' values are def2-TZVPD single points by PySCF 2.15.1, in SMD water unless another continuum is named, on B3LYP-D4's structures, which a learned potential proposed, and with B3LYP-D4's vibrations. Any CCSD(T) is Psi4 1.11's DLPNO, with MP2's correction to the basis limit and ωB97M-V's solvation. The separate reactants are the cluster alone, and the etchant with its waters, each at 1 mol/L but for water, which is pure. Every method's barrier is along the path whose top is the lowest found by ωB97M-V, though it may start from a minimum beside that path, and every method's highest free energy is on that same path, which needn't be the lowest by the other methods. These calculations missed their check against measurements. ωB97M-V's barriers are 13 kJ/mol (17%) off on average for molecules in water, and order 49 of 53 clearly different pairs rightly, but its differences are about as far off as the measured ones are large. Against films' etch rates it's 27 kJ/mol (30%) off for Si, Ge and their compounds, and 44 (54%) too low for metals' oxides. It orders only 24 of 35 clear pairs of films rightly, and wrongly makes nitride faster than silica in dilute HF, and Ge slower than Si in H₂O₂."], "members": [{"member": "SiH₂(GeH₃)–GeH₃", "ωB97M-V": 91.3, "PBE0-D3(BJ)": 94.5, "r²SCAN-D4": 90.7, "LC-ωPBE-D3(BJ)": 104.0, "CCSD(T)": 104.1, "ωB97M-V in C-PCM": 108.5}, {"member": "SiH(GeH₃)(OH)–GeH₃", "ωB97M-V": 64.8, "PBE0-D3(BJ)": 70.9, "r²SCAN-D4": 66.6, "LC-ωPBE-D3(BJ)": 85.9, "ωB97M-V in C-PCM": 79.8}, {"member": "Si(GeH₃)(OH)₂–GeH₃", "ωB97M-V": 53.7, "PBE0-D3(BJ)": 55.0, "r²SCAN-D4": 46.5, "LC-ωPBE-D3(BJ)": 71.9, "CCSD(T)": 69.4, "ωB97M-V in C-PCM": 61.8}], "agreement": {"margin": 4.0, "all methods": {"on_each_member's_sign": {"agree": 3, "disagree": 0}, "on_each_pair's_order": {"agree": 3, "disagree": 0}}, "PBE0-D3(BJ) against ωB97M-V": {"on_each_member's_sign": {"agree": 3, "disagree": 0}, "on_each_pair's_order": {"agree": 3, "disagree": 0}, "mean_difference": 3.53, "mean_absolute_difference_as_percent_of_the_mean_size": 5.1, "mean_absolute_difference_in_changes_between_members_as_percent_of_their_mean_size": 12.8}, "r²SCAN-D4 against ωB97M-V": {"on_each_member's_sign": {"agree": 3, "disagree": 0}, "on_each_pair's_order": {"agree": 3, "disagree": 0}, "mean_difference": -2.0, "mean_absolute_difference_as_percent_of_the_mean_size": 4.6, "mean_absolute_difference_in_changes_between_members_as_percent_of_their_mean_size": 23.9}, "LC-ωPBE-D3(BJ) against ωB97M-V": {"on_each_member's_sign": {"agree": 3, "disagree": 0}, "on_each_pair's_order": {"agree": 3, "disagree": 0}, "mean_difference": 17.3, "mean_absolute_difference_as_percent_of_the_mean_size": 24.8, "mean_absolute_difference_in_changes_between_members_as_percent_of_their_mean_size": 22.3}, "ωB97M-V in C-PCM against ωB97M-V": {"on_each_member's_sign": {"agree": 3, "disagree": 0}, "on_each_pair's_order": {"agree": 3, "disagree": 0}, "mean_difference": 13.4, "mean_absolute_difference_as_percent_of_the_mean_size": 19.2, "mean_absolute_difference_in_changes_between_members_as_percent_of_their_mean_size": 24.2}, "CCSD(T) against ωB97M-V": {"on_each_member's_sign": {"agree": 2, "disagree": 0}, "on_each_pair's_order": {"agree": 1, "disagree": 0}, "mean_difference": 14.2, "mean_absolute_difference_as_percent_of_the_mean_size": 19.7, "mean_absolute_difference_in_changes_between_members_as_percent_of_their_mean_size": 7.7}}}, {"quantity": "the free energy of the whole reaction with the neutral reagent, between separate molecules with no explicit water at 25 °C, in kJ/mol", "methods_and_checks": ["Each cluster is a free molecule, whose name gives the bond that breaks after a dash, or as atoms 1 and 2 of its SMILES, and one step's rate isn't a film's etch rate. The functionals' values are def2-TZVPD single points by PySCF 2.15.1, in SMD water unless another continuum is named, on B3LYP-D4's structures, which a learned potential proposed, and with B3LYP-D4's vibrations. Any CCSD(T) is Psi4 1.11's DLPNO, with MP2's correction to the basis limit and ωB97M-V's solvation. The separate reactants are the cluster alone, and the etchant with its waters, each at 1 mol/L but for water, which is pure.", "Against eight measured equilibria, ωB97M-V's net reactions are 28 kJ/mol (109%) too favourable for the four in which HF replaces a borate's OH, and 6 (47%) off on average for the rest.", "Against the NBS tables (Wagman et al., J. Phys. Chem. Ref. Data 11, Suppl. 2, 1982), ωB97M-V in SMD hydrates a lone HF 14 kJ/mol (43%) too weakly, and a water 4 kJ/mol (16%) too strongly, which by itself makes the side with HF too high."], "members": [{"member": "SiH₂(GeH₃)–GeH₃", "ωB97M-V": -91.7, "PBE0-D3(BJ)": -72.5, "r²SCAN-D4": -87.4, "LC-ωPBE-D3(BJ)": -81.4, "CCSD(T)": -86.2, "ωB97M-V in C-PCM": -91.9}, {"member": "SiH(GeH₃)(OH)–GeH₃", "ωB97M-V": -129.8, "PBE0-D3(BJ)": -110.2, "r²SCAN-D4": -126.0, "LC-ωPBE-D3(BJ)": -119.5, "CCSD(T)": -124.3, "ωB97M-V in C-PCM": -130.0}, {"member": "Si(GeH₃)(OH)₂–GeH₃", "ωB97M-V": -146.1, "PBE0-D3(BJ)": -128.3, "r²SCAN-D4": -145.7, "LC-ωPBE-D3(BJ)": -135.7, "CCSD(T)": -141.7, "ωB97M-V in C-PCM": -146.4}], "agreement": {"margin": 4.0, "all methods": {"on_each_member's_sign": {"agree": 3, "disagree": 0}, "on_each_pair's_order": {"agree": 3, "disagree": 0}}, "PBE0-D3(BJ) against ωB97M-V": {"on_each_member's_sign": {"agree": 3, "disagree": 0}, "on_each_pair's_order": {"agree": 3, "disagree": 0}, "mean_difference": 18.9, "mean_absolute_difference_as_percent_of_the_mean_size": 15.4, "mean_absolute_difference_in_changes_between_members_as_percent_of_their_mean_size": 3.3}, "r²SCAN-D4 against ωB97M-V": {"on_each_member's_sign": {"agree": 3, "disagree": 0}, "on_each_pair's_order": {"agree": 3, "disagree": 0}, "mean_difference": 2.83, "mean_absolute_difference_as_percent_of_the_mean_size": 2.3, "mean_absolute_difference_in_changes_between_members_as_percent_of_their_mean_size": 7.2}, "LC-ωPBE-D3(BJ) against ωB97M-V": {"on_each_member's_sign": {"agree": 3, "disagree": 0}, "on_each_pair's_order": {"agree": 3, "disagree": 0}, "mean_difference": 10.3, "mean_absolute_difference_as_percent_of_the_mean_size": 8.4, "mean_absolute_difference_in_changes_between_members_as_percent_of_their_mean_size": 0.2}, "CCSD(T) against ωB97M-V": {"on_each_member's_sign": {"agree": 3, "disagree": 0}, "on_each_pair's_order": {"agree": 3, "disagree": 0}, "mean_difference": 5.13, "mean_absolute_difference_as_percent_of_the_mean_size": 4.2, "mean_absolute_difference_in_changes_between_members_as_percent_of_their_mean_size": 2.0}, "ωB97M-V in C-PCM against ωB97M-V": {"on_each_member's_sign": {"agree": 3, "disagree": 0}, "on_each_pair's_order": {"agree": 3, "disagree": 0}, "mean_difference": -0.233, "mean_absolute_difference_as_percent_of_the_mean_size": 0.2, "mean_absolute_difference_in_changes_between_members_as_percent_of_their_mean_size": 0.2}}}]}